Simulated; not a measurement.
{"formula": "Y3Ge4", "space_group": "Cmcm", "property": "plasma frequency and Fermi velocity", "method": {"name": "r²SCAN", "program": "The DFT code and BoltzTraP2 26.3.1", "known_error": "In our tests on 28 metals, its plasma frequencies missed the measured ones by 13% in the median and were mostly too high, most of all in the magnets Fe and FeSn, at 1.7 and 2.6 times the measured."}, "notes": ["BoltzTraP2 interpolated the bands from 350 irreducible k-points. The sums over the Fermi surface are at 300 K, without spin–orbit coupling. The plasma frequency is Drude's, unscreened. All electrons are taken to have one mean free path λ, which isn't calculated. Correlations that make electrons heavier are left out."], "values": {"plasma_frequency_eV": 3.03, "rms_fermi_velocity_1e5_m_per_s": 5.37, "resistivity_times_mean_free_path_1e-16_ohm_m2": 29.9, "lowest_plasma_frequency_eV": 2.59, "highest_plasma_frequency_eV": 3.32, "resistivity_times_mean_free_path_along_best_axis_1e-16_ohm_m2": 25.3, "resistivity_times_mean_free_path_along_worst_axis_1e-16_ohm_m2": 38.7}, "structure": {"cell": {"a": 4.075, "b": 10.672, "c": 14.267}, "sites": [["Y", "4c", 0, 0.0461, 0.25], ["Y", "8f", 0, 0.3309, 0.0965], ["Ge", "4a", 0, 0, 0], ["Ge", "4c", 0, 0.7731, 0.25], ["Ge", "8f", 0, 0.3797, 0.6091]], "relaxed_in": "r²SCAN", "starting_structure": "a calculated one from the Materials Project"}, "ground_state": {"method": "r²SCAN", "program": "dft", "energy_above_hull_meV_per_atom": 0, "magnetic_order": "none"}, "notes_on_the_results": {"notes": ["The plasma frequency is 3.32 eV along a, 3.13 along c and 2.59 along b, with a root mean square of 3.03.", "The resistivity times λ is 25.3 × 10⁻¹⁶ Ω m² along a, 28.6 along c and 38.7 along b, with a harmonic mean of 29.9."]}, "run_times": {"this_property": ["r²SCAN single point with band energies, 5 runs (14 atoms, 160 k-points): from 9 s (bands at 60 k-points) to 59 s (bands at 350 k-points) on 16 vCPUs, summing to 3.1 min.", "BoltzTraP2, band interpolation and Boltzmann transport, 3 runs (14 atoms, 7 bands): from 3 s (60 irreducible k-points) to 4 s (350 irreducible k-points) on 4 vCPUs (Intel Xeon), summing to 10 s.", "Together these used 50 vCPU-minutes."]}}